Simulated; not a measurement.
{"formula": "CaGe3S4", "space_group": "Pm", "property": "band gap", "method": {"name": "HSE06, without phonons or spin–orbit coupling, but for the values that name the coupling", "program": "dft", "known_error": "In our tests on 150 semiconductors to which it gave 1 to 4 eV, HSE06 missed the measured gap by 0.3 eV on average, and was up to about 1 eV too narrow in ionic ones."}, "notes": ["HSE06's band edges were sought on its k-mesh, at points where the ground state's bands lie at or near their edges, and where its own levels pointed to a narrower gap. So a place that symmetry doesn't fix is usually taken from those bands, and is only rough.", "Coordinates of k are in the reciprocal axes of the conventional cell."], "caution": "The crystal's structure or ground state is in some doubt; see the notes after the results.", "values": {"band_gap_eV": 1.1, "gap_type": "indirect", "valence_top_at": "near k = (0.46, 0, −0.27)", "conduction_bottom_at": "zone-boundary point k = (0.5, 0, 0)", "least_direct_gap_eV": 1.13, "least_direct_gap_at": "near k = (0.48, 0, −0.24)", "band_gap_with_spin_orbit_eV": 1.09}, "structure": {"cell": {"a": 4.12, "b": 3.748, "c": 10.706, "beta": 92.09}, "sites": [["Ca", "1a", 0, 0, 0], ["Ge", "1a", 0.189, 0, 0.5147], ["Ge", "1b", 0.5257, 0.5, 0.7244], ["Ge", "1b", 0.7455, 0.5, 0.2347], ["S", "1a", 0.3738, 0, 0.237], ["S", "1a", 0.9108, 0, 0.7269], ["S", "1b", 0.4906, 0.5, 0.9437], ["S", "1b", 0.8341, 0.5, 0.4525]], "relaxed_in": "r²SCAN+rVV10", "starting_structure": "a calculated one from the Open Quantum Materials Database"}, "ground_state": {"method": "r²SCAN+rVV10", "program": "dft", "energy_above_hull_meV_per_atom": 72, "band_gap_eV": 0.83, "magnetic_order": "none"}, "notes_on_the_results": {"notes": ["At their nearest, the two edges' k-points lie 0.17 Å⁻¹ apart.", "The gap with spin–orbit coupling is HSE06's, less the 0.01 eV that the coupling takes from the gap in r²SCAN on this structure.", "The remaining notes are on the crystal's structure and ground state.", "The crystal's relaxation moved far from the starting structure.", "The crystal's strongest bonds, judged by their lengths, formed layers before its relaxation, and now form a three-dimensional network."]}, "run_times": {"this_property": ["HSE06 single point with band energies (8 atoms, 96 k-points, bands at 5 k-points): 24 s on 16 vCPUs (AMD EPYC).", "r²SCAN single point, 2 runs (8 atoms): 7 s (60 k-points) and 23 s (240 k-points) on 4 vCPUs.", "r²SCAN single point with band energies, 4 runs (8 atoms, 60 k-points): from 13 s (bands at 44 k-points) to 21 s (bands at 136 k-points) on 4 vCPUs, summing to 62 s.", "r²SCAN+SOC single point with band energies (8 atoms, 60 k-points, with a search for the band edges over many further k-points): 25 s on 16 vCPUs (AMD EPYC).", "Together these used 19 vCPU-minutes.", "Of these, the runs added for a study of the band edges with spin–orbit coupling (methods run: r²SCAN, r²SCAN+SOC) used 13 vCPU-minutes.", "A calculation may also rest on runs that weren't added for it."]}}